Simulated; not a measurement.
{"formula": "Tl3Bi3US8", "space_group": "R-3m", "property": "effective masses", "method": {"name": "r²SCAN+rVV10 without spin–orbit coupling or phonons, as the bare bands' conductivity masses, averaged over each edge's carriers at 300 K", "program": "The DFT code and BoltzTraP2 26.3.1", "known_error": "We have no test on magnets or on bands as narrow as its holes', whose masses depend strongly on the functional, and whose real carriers often hop as small polarons."}, "notes": ["A carrier's mass is the harmonic mean over directions.", "The distance to the next band is the least at one k-point, among the states within 0.1 eV of the edge.", "The masses are averaged over magnetic domains.", "The moments are held in their order, which a real crystal may have lost at 300 K. Another order, even of nearly the same energy, can halve or double a heavy mass.", "Values are capped at 50 mₑ. A heavier mass is only rough, and the interpolation's noise can make it far too light.", "In reality an actinide's 5f bands are much changed by spin–orbit coupling and by correlation, which are left out, so the figures for any edge that is made of them are only a rough guide.", "The remaining notes are on the crystal's structure and ground state.", "A partly filled 5f shell has several states in r²SCAN, and a calculation can end in one that is up to 0.1 eV per atom above the lowest, with another gap and another ranking of the magnetic orders.", "The ground state's moments on uranium are the spins alone, without the orbital moments that spin–orbit coupling brings. The real moments on uranium, and their order, may be quite different, or they may vanish.", "r²SCAN puts the filled 5f levels of uranium too high and the empty ones too low, so the real gap may be much wider than r²SCAN's.", "The ground state's band edges weren't searched for again with spin–orbit coupling, so its gap with that may be too wide. The ground state's two gaps alone don't show whether spin–orbit coupling has inverted the bands.", "With spin–orbit coupling a gap in r²SCAN+rVV10 is usually too narrow, unless the bands are inverted, so it needn't be nearer the real one than the gap without.", "r²SCAN+rVV10 can choose the wrong magnetic order, or give one to a crystal that really has none."], "caution": "Some of these results are doubtful; see the notes after them.", "structure": {"cell": {"a": 8.134, "c": 22.221}, "sites": [["Tl", "9d", 0.5, 0, 0.5], ["Bi", "9e", 0.5, 0, 0], ["U", "3a", 0, 0, 0], ["S", "6c", 0, 0, 0.2625], ["S", "18h", 0.1611, 0.8389, 0.0681]], "relaxed_in": "r²SCAN+rVV10", "starting_structure": "a calculated one from the Alexandria database"}, "values": {"electron_mass_mₑ": 0.24, "electron_masses_by_direction_mₑ": {"in the ab plane": 0.25, "along c": 0.22}, "electron_density_of_states_mass_mₑ": 0.23, "effective_density_of_conduction_states_at_300_K_per_cm3": 2.8e+18, "distance_to_the_next_conduction_band_of_its_spin_eV": 0.36, "hole_mass_mₑ": 42, "hole_masses_by_direction_mₑ": {"in the ab plane": 31, "along c": "over 50"}, "hole_density_of_states_mass_mₑ": 13, "effective_density_of_valence_states_at_300_K_per_cm3": 1.2e+21, "distance_to_the_next_valence_band_of_its_spin_eV": 0.02}, "ground_state": {"method": "r²SCAN+rVV10", "program": "dft", "energy_above_hull_meV_per_atom": 19, "magnetic_order": "antiferromagnetic", "kind_of_order_is_decided_in_this_method": false}, "notes_on_the_results": {"notes": ["Spin–orbit coupling, which is left out, takes much of r²SCAN+rVV10's gap, so the real masses may be far from these, and even several times lighter.", "Holes: 30.8 mₑ in the ab plane and 160 along c, with a harmonic mean of 42.0. Their density-of-states mass, with all bands and valleys, is 13.2 mₑ. At the edge's own wavevector, the next band of its spin lies 0.05 eV lower. Among the states within 0.1 eV of the edge, that vertical distance falls to about 0.02 eV.", "HSE06 puts a band edge in another valley, so the masses may differ from these.", "The gap of these bands, 0.51 eV, is well under HSE06's, 1.26, so a light band's mass is probably too light.", "The magnetic cell is twice as large as the crystal's primitive cell. That folds the bands, so the next band can be the same one, brought from another wavevector.", "The remaining notes are on the crystal's structure and ground state.", "The magnetic order is undecided, since the lowest states are too close to rank with confidence.", "The gap depends on the order: in r²SCAN+rVV10 and on the same k-points, another state, with a net moment of 2.0 μB per formula unit, has a gap that is 0.12 eV narrower.", "In its magnetic order, a distortion strains the crystal by up to 0.3%, which is averaged out in the structure that is given."]}, "run_times": {"this_property": ["r²SCAN+rVV10 single point with band energies, 7 runs (30 atoms, 64 k-points, spin-polarised): from 1.9 min (bands at 21 k-points) to 23 min (bands at 320 k-points) on 16 vCPUs, summing to 55 min.", "BoltzTraP2, band interpolation and Boltzmann transport (30 atoms, 10 bands, 346 irreducible k-points): 8 s on 4 vCPUs (AMD EPYC).", "Together these used 15 vCPU-hours."]}}